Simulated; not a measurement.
{"formula": "Sc10B2Br15", "space_group": "P-1", "property": "relaxed structure and formation energy", "method": {"name": "r²SCAN", "program": "dft", "known_error": "On oxides and halides in our tests, it missed measured formation enthalpies by 0.07 eV per atom and volumes by 1% on average. Its competing phases and elements may have used any of our builds. Put on one zero, their energies agreed within 0.13 meV per atom in nine of ten, but about one magnetic run in fifty ended in another state."}, "notes": ["A learned potential took the relaxation's first steps, and DFT finished it. No distortion of lower symmetry was looked for, except any that an order of spins or orbitals brings, so the crystal may be unstable against one.", "The hull is built from a list of measured and predicted phases of these elements, in the same method. Most of those were relaxed by a learned potential and then loosely by DFT, which in a few left the potential's cell as it was.", "In our tests the cohesive energies of 22 transition metals missed by 0.4 eV per atom on average, and a compound carries its elements' errors in proportion.", "The states at the Fermi level are averaged over about 0.1 eV.", "A label such as Sc1 counts that element's sites, in the structure's order.", "Our list of phases has no other structure of this formula, so none was compared.", "Without a U, r²SCAN can turn an insulating oxide or halide with moments into a metal.", "r²SCAN can give a metal moments that are too large, or that the real one lacks, and can choose the wrong order."], "caution": "Some of these results are doubtful; see the notes after them.", "values": {"formation_energy_eV_per_atom": -1.662, "energy_above_hull_meV_per_atom": 0, "cohesive_energy_eV_per_atom": 4.35, "band_gap_eV": 0.0, "states_at_fermi_level_per_eV_per_atom": 0.29, "unenhanced_sommerfeld_coefficient_mJ_per_K2_per_mol_of_atoms": 0.68, "density_g_per_cm3": 4.15, "volume_Å3_per_atom": 24.72, "magnetic_order": "ferromagnetic", "kind_of_order_is_decided_in_this_method": false, "net_moment_μB_per_formula_unit": 0.95, "dimensions_of_bonding": 3, "is_polar": false, "nearest_neighbours_Å": {"Sc–B": 2.31, "Sc–Br": 2.66}, "neighbours": {"Sc1, Sc4 and Sc5": "1 B at 2.31 to 2.34 Å, 5 Br at 2.66 to 3.08 Å and 4 Sc at 3.29 to 3.44 Å [ScBBr₅ octahedron, uneven bonds, angles 79 to 101°]", "Sc2": "2 B at 2.44 and 2.47 Å (101° apart), 4 Br at 2.76 to 2.95 Å and 7 Sc at 3.13 to 3.52 Å [ScB₂Br₄ octahedron, angles 78 to 101°]", "Sc3": "1 B at 2.31 Å, 5 Br at 2.68 to 2.99 Å and 3 Sc (1 at 3.29, 1 at 3.35 and 1 at 3.39 Å) [ScBBr₅ octahedron, uneven bonds, angles 79 to 99°]", "B": "6 Sc at 2.31 to 2.47 Å", "Br1": "4 Sc (2 at 2.74 and 2 at 2.95 Å)", "Br2 and Br3": "3 Sc at 2.66 to 3.03 Å", "Br4 and Br6": "3 Sc at 2.67 to 2.77 Å", "Br5": "4 Sc (1 at 2.80, 2 at 2.81 and 1 at 2.82 Å)", "Br7": "3 Sc (1 at 2.68, 1 at 2.72 and 1 at 3.08 Å, the nearest two 75° apart)", "Br8": "3 Sc (1 at 2.69, 1 at 2.73 and 1 at 2.97 Å)"}, "lowest_mixture_of_other_formulas": [{"formula": "Sc7BBr12", "space_group": "R-3", "share_of_atoms": 0.494, "formation_energy_eV_per_atom": -1.738, "structure_is_by_analogy": true}, {"formula": "Sc4BBr5", "space_group": "C2/m", "share_of_atoms": 0.37, "formation_energy_eV_per_atom": -1.561, "structure_is_from": "OQMD"}, {"formula": "Sc4BBr6", "space_group": "Pbam", "share_of_atoms": 0.136, "formation_energy_eV_per_atom": -1.66, "structure_is_by_analogy": true}], "energy_above_that_mixture_meV_per_atom": -1}, "structure": {"cell": {"a": 8.538, "b": 9.297, "c": 10.087, "alpha": 91.34, "beta": 114.5, "gamma": 110.79}, "sites": [["Sc", "2i", 0.2089, 0.6002, 0.7276], ["Sc", "2i", 0.284, 0.9269, 0.9519], ["Sc", "2i", 0.3299, 0.2501, 0.1759], ["Sc", "2i", 0.4187, 0.9562, 0.6831], ["Sc", "2i", 0.4757, 0.2897, 0.9082], ["B", "2i", 0.4697, 0.8227, 0.8804], ["Br", "1a", 0, 0, 0], ["Br", "2i", 0.0529, 0.3414, 0.2253], ["Br", "2i", 0.1165, 0.7004, 0.4722], ["Br", "2i", 0.1678, 0.0569, 0.7027], ["Br", "2i", 0.2351, 0.4117, 0.9424], ["Br", "2i", 0.29, 0.7634, 0.1782], ["Br", "2i", 0.3611, 0.1175, 0.414], ["Br", "2i", 0.4119, 0.4648, 0.6622]], "relaxed_in": "r²SCAN", "before_relaxation": {"source": "a guess, made by putting other elements into another crystal's structure, and relaxing or resizing it with learned potentials", "space_group": "P-1", "cell": {"a": 8.534, "b": 9.28, "c": 10.078, "alpha": 91.18, "beta": 114.57, "gamma": 110.76}, "sites": [["Sc", "2i", 0.2102, 0.6011, 0.729], ["Sc", "2i", 0.2824, 0.9261, 0.9519], ["Sc", "2i", 0.3325, 0.2512, 0.1764], ["Sc", "2i", 0.4166, 0.9523, 0.6798], ["Sc", "2i", 0.4758, 0.2939, 0.9098], ["B", "2i", 0.4699, 0.8239, 0.8815], ["Br", "1a", 0, 0, 0], ["Br", "2i", 0.0539, 0.3415, 0.2241], ["Br", "2i", 0.1143, 0.6983, 0.4696], ["Br", "2i", 0.1696, 0.0577, 0.7031], ["Br", "2i", 0.2334, 0.4115, 0.9425], ["Br", "2i", 0.294, 0.7643, 0.1801], ["Br", "2i", 0.36, 0.1174, 0.4157], ["Br", "2i", 0.4105, 0.463, 0.6605]]}}, "notes_on_the_results": {"notes": ["Through its 4 to 5 Br, each Sc shares edges with 1 to 4 Sc, and corners with 4 to 8 Sc (Sc–Br–Sc 74 to 180°). That count leaves out B.", "The formation energy is relative to hcp Sc (ferromagnetic in r²SCAN, unlike the real metal; the moments lower that metal by about 40 meV per Sc atom), α-rhombohedral B and solid Br₂.", "The relaxed crystal is itself among the listed phases, one built by analogy with a form of Tb₁₀B₂Br₁₅.", "The magnetic order is undecided, since the lowest states are too close to rank with confidence."]}, "run_times": {"relaxation_and_ground_state": ["The learned potential PET-MAD, first guess at the structure, which DFT may not use (27 atoms): 16 s on 4 vCPUs (Intel Xeon).", "r²SCAN single point, 18 runs: from 8 s (27 atoms, 48 k-points, light settings) to 2.8 min (27 atoms, 48 k-points, spin-polarised, light settings) on 16 vCPUs, summing to 20 min.", "r²SCAN relaxation (27 atoms, 80 k-points, spin-polarised, 5 steps): 3.4 min on 16 vCPUs (Intel Xeon).", "r²SCAN single point with band energies (27 atoms, 150 k-points, bands at 202 k-points, spin-polarised): 5.4 min on 16 vCPUs (Intel Xeon).", "Together these used 7.8 vCPU-hours."]}}